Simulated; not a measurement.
{"material": "amorphous TiO₂", "defect": "P in place of Ti", "method": "These results are calculated by density functional theory, in the hybrid HSE06 unless a key names another functional. The film is modelled by 6 periodic cells, with no surface, which were chosen from 8 for a low energy and a wide gap. First the learned potential PET-MAD-S 1.6 quenched them from the melt at about 50 K/ps, with springs to keep hot anions from pairing. r²SCAN then aged each by keeping whichever of over 100 local disturbances lowered it, and r²SCAN+rVV10 relaxed it to zero stress. Plain r²SCAN then relaxed its atoms once more. Each site is a random Ti atom of a cell. The film only relaxes about the defect, and isn't melted or annealed with it, so an impurity that was there during growth may be bonded otherwise. Our plane-wave PAW DFT code relaxed each charge at fixed volume and spin, first in r²SCAN (500 eV) from distorted starts and from the neighbouring charges' structures, and then in HSE06 (450 eV) from the best of those, at Γ. Spin–orbit coupling and zero-point motion are left out. Charged cells have Kumagai and Oba's correction, and vertical levels that of Gake et al., both in our own code, with the film's dielectric constants from perturbation theory in r²SCAN, at Γ in one to three of its cells. A carrier that is trapped away from the defect gets a point charge of its own, even in a neutral cell. Where such a neutral has one pair and no spin, the defect's point charge is shifted by the dipole of the ions' moves. With a distant carrier the correction is rough, and can be off by more than the error stated below.", "known_error": "In our tests, mostly on vacancies, H and main-group guests in oxides and nitrides, a site's thermodynamic level in HSE06 moved by 0.05 eV in VASP at the same structures (root mean square), by 0.2 in a cell four times as large, and by 0.2 with 60% more starts, which moved a mean of six sites by 0.1. Most hardly moved, and a few by 1 eV or more. Those starts moved HSE06's vertical levels by 0.4 eV, and formation energies in both HSE06 and r²SCAN by 0.2, apart from two sites in Si₃N₄. Where we compared them, HSE06's gaps of such cells lay from about 1.5 eV under measured ones (SiO₂ and AlN) to about 1 over (Nb₂O₅), so whether a level near an edge is in a real film's gap isn't settled.", "check_against_measurements": "In HSE06, eleven vertical levels in amorphous oxides were 0.9 eV from measured absorption, photoemission and detrapping energies (root mean square), which misses our bar of 0.6, though an absorption also has the attraction that these leave out. The error in a change was 1.2 eV, against 2.1 for predicting none. HSE06's thermodynamic levels in two silicate glasses failed against redox potentials in melts: under 80% of pairs were in order, and changes were worse than predicting none. A melt compensates each charge and these cells don't, and the errors follow the defect's charge, by about 1 eV for each unit.", "definitions": "A level is the Fermi level at which two relaxed charges are equal in energy, whatever barrier lies between them. A vertical level keeps the atoms of its first charge, and has no attraction between electron and hole. Each method's edges are its own highest filled and lowest empty levels of the same cell with nothing added. They can be tail states, and they and the film's own traps can lie on the miscoordinated atoms that a fast quench leaves. U is the level at which a charge gains an electron less that at which it loses one. It is given only at sites where every carrier is on or beside the defect, and the spin on the P changes in both steps with no bond between anions made or broken, so its mean needn't be the difference of the mean levels. A carrier counts as spread if under about half of it lies in a sphere of 15 atoms' volume. So small a cell can't hold a shallow, hydrogen-like state. A state with no unpaired electron is spin-restricted. Each method has its own state of each charge, which is the lowest that it found before any correction, except that one with a spread carrier has to be 0.7 eV lower to count, and one with a carrier trapped elsewhere 0.5 eV. Charges that weren't tried can be lower, as the film itself can trap further carriers. A bond is any contact within 0.45 Å of the covalent radii's sum that no third atom bridges at over 80°. But two cations, or two anions, that have two N or O neighbours in common count as bonded only if they share a filled orbital near the gap. Formation energies have the Fermi level at the method's own valence edge, and exchange atoms with black P and ω-Ti. They leave out what the glass itself gained, where undoing the defect shows a gain. If the P held all the change, its formal valence would be the charge plus 4. An atom's spin or share is that in its Voronoi cell. Where a state lists contacts between the film's cations, two that have an N or O neighbour in common appear only if they share a filled orbital near the gap. A real bond can be missing from that list.", "charges_tried": ["+1", "0", "−1"], "site": "6 of 6", "place_angstrom": [6.58, 2.72, 1.18], "bonds_of_the_Ti_that_was_there_in_r2scan": "O at 1.79, O at 1.85, O at 1.90, O at 1.92, O at 2.07 Å", "the_host_cells_atoms_by_number_of_bonds_in_r2scan": {"O": {"2": 15, "3": 45, "4": 12}, "Ti": {"5": 8, "6": 23, "7": 5}}, "structure_before_relaxing_made_from_the_r2scan_host": {"lattice_angstrom": [[10.582, -0.169, -0.152], [-0.168, 10.951, 0.12], [-0.153, 0.122, 10.548]], "positions_angstrom": {"O1": [-0.01, 3.15, 8.22], "O2": [9.37, 5.27, 8.88], "O3": [4.66, -0.02, 1.69], "O4": [3.52, 3.83, 6.7], "O5": [1.16, 2.45, 2.52], "O6": [7.96, 3.39, 7.78], "O7": [9.93, 7.89, 6.51], "O8": [0.43, 7.26, 8.75], "O9": [1.83, 9.92, 9.15], "O10": [1.32, 9.81, 6.56], "O11": [4.61, 10.17, 10.16], "O12": [5.74, 5.97, 4.16], "O13": [5.62, 3.78, 8.56], "O14": [8.03, 3.57, 0.27], "O15": [0.67, 0.61, 4.63], "O16": [9.16, 1.46, 3.09], "O17": [7.42, 1.65, 5.21], "O18": [1.47, 5.74, 0.22], "O19": [4.72, 2.76, 0.78], "O20": [10.18, -0.33, 0.87], "O21": [1.76, 2.77, 5.14], "O22": [5.36, 8.09, 8.54], "O23": [0.26, 4.29, 3.61], "O24": [9.64, 9.71, 8.53], "O25": [5.68, 10.99, 4.35], "O26": [4.63, 3.5, 3.89], "O27": [6.1, 4.71, 1.46], "O28": [6.47, 1.17, 0.17], "O29": [2.71, 4.11, 1.88], "O30": [10.23, 8.82, 3.35], "O31": [8.55, 1.42, 9.38], "O32": [7.33, 10.29, 2.22], "O33": [3.77, 10.02, 7.43], "O34": [6.11, 7.77, 0.71], "O35": [7.59, 6.44, 2.45], "O36": [2.42, 8.8, 2.45], "O37": [0.41, 1.0, 9.59], "O38": [1.6, 11.02, 2.26], "O39": [7.51, 7.66, 5.13], "O40": [1.88, 4.78, 8.23], "O41": [8.64, 7.13, 0.03], "O42": [3.81, 5.35, 9.89], "O43": [2.73, 7.62, 7.74], "O44": [9.64, 6.5, 4.27], "O45": [8.19, 5.31, 6.35], "O46": [0.36, 5.3, 6.32], "O47": [4.0, 1.53, 8.75], "O48": [7.36, 9.68, 10.12], "O49": [9.75, 5.23, 1.09], "O50": [1.84, 1.57, 7.21], "O51": [6.51, 9.68, 6.74], "O52": [2.88, 5.04, 4.55], "O53": [3.11, 10.13, 4.9], "O54": [6.7, 5.86, 9.69], "O55": [5.56, 5.92, 6.8], "O56": [6.58, 1.99, 2.82], "O57": [8.51, 10.13, 4.84], "O58": [3.34, 1.38, 3.77], "O59": [4.65, 8.32, 5.73], "O60": [1.79, 7.45, 5.09], "O61": [7.66, 7.31, 7.89], "O62": [5.93, 3.48, 5.94], "O63": [0.57, 8.12, 0.8], "O64": [5.29, 8.68, 2.81], "O65": [2.96, 7.82, 10.3], "O66": [0.15, 3.09, 0.41], "O67": [2.66, 1.29, 0.13], "O68": [7.97, 4.11, 4.16], "O69": [9.87, 2.75, 5.64], "O70": [4.68, 1.25, 6.09], "O71": [1.31, 6.26, 2.64], "O72": [4.0, 6.35, 1.9], "Ti73": [6.78, 5.05, 8.0], "Ti74": [7.83, 5.43, 0.76], "Ti75": [2.17, 0.76, 5.47], "Ti76": [6.95, 7.91, 9.56], "Ti77": [10.16, 6.58, 10.28], "Ti78": [2.37, 7.3, 1.41], "Ti79": [5.65, 1.98, 4.56], "Ti80": [0.74, 4.36, 1.75], "Ti81": [4.63, 4.91, 5.28], "Ti82": [11.09, 9.3, 1.92], "Ti83": [7.84, 5.87, 4.22], "Ti84": [0.95, 1.36, 0.87], "Ti85": [4.27, 4.63, 0.94], "Ti86": [-0.04, 2.32, 4.13], "Ti87": [3.79, 9.01, 8.99], "Ti88": [0.86, 6.01, 4.39], "Ti89": [5.02, 10.27, 5.98], "Ti90": [7.78, 0.33, 3.63], "Ti91": [4.69, 2.73, 7.41], "Ti92": [8.13, 3.26, 5.85], "Ti93": [9.2, 3.14, 9.23], "Ti94": [3.24, 10.59, 3.04], "Ti95": [9.7, 6.07, 7.18], "Ti96": [6.29, 7.83, 6.63], "Ti97": [2.78, 3.29, 3.62], "Ti98": [9.21, 8.47, 4.88], "Ti99": [4.68, 1.02, -0.04], "Ti100": [2.35, 6.23, 9.11], "Ti101": [1.21, 3.59, 6.98], "Ti102": [0.48, 9.05, 8.02], "Ti103": [9.09, -0.21, 9.76], "Ti104": [2.06, 0.79, 8.9], "Ti105": [2.75, 8.54, 6.1], "Ti106": [5.65, 6.99, 2.47], "Ti107": [5.99, 9.63, 1.24], "P108": [6.58, 2.72, 1.18]}}, "gap_in_hse06_ev": 4.19, "gap_in_r2scan_ev": 2.93, "levels": [{"charges": "+1/0", "above_valence_edge_in_hse06_ev": 3.53, "below_conduction_edge_in_hse06_ev": 0.66, "above_valence_edge_in_r2scan_ev": 2.79, "notes_on_hse06": ["Here a carrier lies mainly on the film's atoms beyond the defect's first neighbours at charge 0, in a trap that the film has anyway or that the defect made."]}, {"charges": "0/−1", "above_valence_edge_in_hse06_ev": 3.35, "below_conduction_edge_in_hse06_ev": 0.83, "above_valence_edge_in_r2scan_ev": 2.86, "notes_on_hse06": ["Here a carrier lies mainly on the film's atoms beyond the defect's first neighbours at charge 0 and −1, in a trap that the film has anyway or that the defect made."]}, {"charges": "+1/−1", "above_valence_edge_in_hse06_ev": 3.44, "below_conduction_edge_in_hse06_ev": 0.74, "above_valence_edge_in_r2scan_ev": 2.83, "notes_on_hse06": ["Here a carrier lies mainly on the film's atoms beyond the defect's first neighbours at charge −1, in a trap that the film has anyway or that the defect made."]}], "states_in_hse06": [{"charge": "+1", "unpaired_electrons": 0, "lowest_of_the_charges_tried_at_fermi_levels": "below 3.44 eV", "formation_energy_in_r2scan_ev": 0.41, "correction_included_in_hse06_ev": -0.06, "bonds_of_the_added_P": "O at 1.52, O at 1.52, O at 1.55, O at 1.58 Å", "unpaired_electrons_tried_in_either_method": [0], "starts": {"HSE06": 1, "r²SCAN": 7}, "largest_force_ev_per_angstrom": 0.044, "relaxed_positions_of_atoms_that_moved_over_0.15_angstrom": {"O1": [0.13, 3.13, 8.0], "O14": [7.6, 3.39, 0.83], "O19": [5.05, 2.85, 0.86], "O24": [9.78, 9.84, 8.38], "O27": [5.91, 5.17, 1.53], "O28": [6.53, 1.14, 0.33], "O48": [7.54, 9.65, 9.88], "O49": [9.64, 5.09, 1.03], "O50": [1.99, 1.58, 7.19], "O54": [6.79, 5.68, 9.76], "O64": [5.12, 8.65, 2.84], "O69": [9.74, 2.72, 5.5], "Ti74": [7.72, 5.39, 0.89], "Ti93": [9.46, 3.12, 9.02], "Ti101": [1.46, 3.7, 6.89], "Ti103": [9.16, -0.14, 9.62], "Ti107": [5.84, 9.61, 1.47], "P108": [6.52, 2.4, 1.23]}}, {"charge": "0", "unpaired_electrons": 1, "carriers": "some trapped elsewhere in the film", "formation_energy_in_r2scan_ev": 3.2, "correction_included_in_hse06_ev": 0.01, "bonds_of_the_added_P": "O at 1.52, O at 1.52, O at 1.53, O at 1.59 Å", "atoms_with_most_spin": [{"atom": "Ti99", "spin": 0.8, "from_the_added_atom_angstrom": 2.7, "bonds": "O at 1.87, O at 2.00, O at 2.05, O at 2.05, O at 2.06, O at 2.10 Å"}], "other_minima": [{"uncorrected_energy_over_this_in_hse06_ev": 0.26, "unpaired_electrons": 1}], "unpaired_electrons_tried_in_either_method": [1], "starts": {"HSE06": 2, "r²SCAN": 12}, "largest_force_ev_per_angstrom": 0.028, "relaxed_positions_of_atoms_that_moved_over_0.15_angstrom": {"O1": [0.13, 3.13, 8.01], "O14": [7.63, 3.4, 0.88], "O19": [5.09, 2.88, 0.91], "O24": [9.79, 9.8, 8.4], "O27": [5.93, 5.2, 1.53], "O28": [6.6, 1.12, 0.39], "O48": [7.54, 9.64, 9.86], "O49": [9.65, 5.11, 1.06], "O54": [6.8, 5.67, 9.77], "O64": [5.11, 8.66, 2.82], "O69": [9.75, 2.73, 5.5], "Ti74": [7.72, 5.4, 0.9], "Ti93": [9.46, 3.1, 9.03], "Ti101": [1.47, 3.68, 6.89], "Ti103": [9.16, -0.14, 9.61], "Ti107": [5.84, 9.63, 1.44], "P108": [6.56, 2.39, 1.26]}}, {"charge": "−1", "unpaired_electrons": 2, "carriers": "some trapped elsewhere in the film", "lowest_of_the_charges_tried_at_fermi_levels": "above 3.44 eV", "formation_energy_in_r2scan_ev": 6.07, "correction_included_in_hse06_ev": 0.16, "bonds_of_the_added_P": "O at 1.51, O at 1.52, O at 1.55, O at 1.58 Å", "atoms_with_most_spin": [{"atom": "Ti81", "spin": 0.87, "from_the_added_atom_angstrom": 5.2, "bonds": "O at 2.00, O at 2.05, O at 2.06, O at 2.07, O at 2.10, O at 2.17 Å"}, {"atom": "Ti101", "spin": 0.83, "from_the_added_atom_angstrom": 7.1, "bonds": "O at 1.92, O at 1.98, O at 2.02, O at 2.08, O at 2.09, O at 2.26, O at 2.59 Å"}], "other_minima": [{"uncorrected_energy_over_this_in_hse06_ev": 0.11, "unpaired_electrons": 2}, {"uncorrected_energy_over_this_in_hse06_ev": 0.66, "unpaired_electrons": 0}], "unpaired_electrons_tried_in_either_method": [0, 2], "starts": {"HSE06": 6, "r²SCAN": 21}, "largest_force_ev_per_angstrom": 0.023, "relaxed_positions_of_atoms_that_moved_over_0.15_angstrom": {"O1": [0.09, 3.12, 8.09], "O14": [7.58, 3.42, 0.83], "O19": [5.03, 2.87, 0.86], "O21": [1.73, 2.63, 5.06], "O24": [9.79, 9.85, 8.37], "O27": [5.9, 5.19, 1.55], "O40": [1.89, 4.94, 8.2], "O48": [7.56, 9.67, 9.89], "O49": [9.61, 5.09, 1.03], "O50": [1.93, 1.46, 7.15], "O52": [2.64, 4.91, 4.54], "O54": [6.78, 5.73, 9.77], "O64": [5.05, 8.69, 2.81], "O72": [3.84, 6.39, 1.97], "Ti74": [7.7, 5.44, 0.92], "Ti88": [0.99, 5.9, 4.38], "Ti93": [9.44, 3.15, 9.04], "Ti101": [1.42, 3.63, 6.79], "Ti103": [9.19, -0.13, 9.64], "Ti107": [5.82, 9.61, 1.45], "P108": [6.5, 2.43, 1.23]}}]}